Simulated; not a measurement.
{"formula": "Tl2NpGeS4", "space_group": "P2/m", "property": "refractive index and optical absorption", "method": {"name": "r²SCAN+rVV10 by independent particles, moved to HSE06's gap, without excitons, local fields, phonons or spin–orbit coupling", "program": "dft", "known_error": "We have no test on magnets, and in our tests on 54 other crystals with direct gaps over 1.2 eV, it missed the refractive index measured below the gap by 3% on average."}, "notes": ["In a magnet one shift for all transitions is crude, and those within an ion's own shell, which colour many such crystals, are missing. With Tl and Np, spin–orbit coupling could lower the edge by anything from almost nothing to about 1.2 eV, and no value from this spectrum is corrected for that. If p, d or f levels of Tl and Np form a band edge, spin–orbit coupling mixes them, which can brighten a weak or forbidden transition, though not one that parity forbids. r²SCAN+rVV10 misplaces the f levels of Np, so the transitions from or to them are unreliable.", "Spin–orbit coupling, which is left out, splits a partly filled f shell, and may change the gap and this spectrum markedly.", "The onsets share the error of HSE06's gap. We have no test on such magnets, and in our tests on four magnetic dioxides of actinides HSE06 missed the measured gap by 0.3 eV on average.", "The remaining notes are on the crystal's structure and ground state.", "A partly filled 5f shell has several states in r²SCAN, and a calculation can end in one that is up to 0.1 eV per atom above the lowest, with another gap and another ranking of the magnetic orders.", "The ground state's moments on neptunium are the spins alone, without the orbital moments that spin–orbit coupling brings. The real moments on neptunium, and their order, may be quite different, or they may vanish.", "r²SCAN puts the filled 5f levels of neptunium too high and the empty ones too low, so the real gap may be much wider than r²SCAN's.", "r²SCAN+rVV10 can choose the wrong magnetic order, or give one to a crystal that really has none."], "caution": "Some of these results are doubtful; see the notes after them.", "values": {"refractive_index_at_long_wavelengths": 3.09, "electronic_permittivity": 9.53, "refractive_index_at_589_nm": 3.43, "refractive_index_at_589_nm_by_polarisation": {"along b": 3.41, "nearly perpendicular to the ab plane": 3.41, "at 6° from a": 3.47}, "birefringence_at_long_wavelengths": 0.113, "birefringence_at_589_nm": 0.059, "abbe_number": null, "onset_of_direct_absorption_at_1_per_μm_eV": 1.58, "onset_above_band_gap_eV": 0.36, "onset_of_direct_absorption_at_10_per_μm_eV": 2.61, "direct_absorption_at_589_nm_per_μm": 5.1, "efficiency_of_an_ideal_solar_cell_0.5_μm_thick_by_direct_absorption_percent": 22.3}, "structure": {"cell": {"a": 6.899, "b": 3.996, "c": 7.637, "beta": 106.96}, "sites": [["Tl", "1a", 0, 0, 0], ["Tl", "1e", 0.5, 0.5, 0], ["Np", "1f", 0, 0.5, 0.5], ["Ge", "1g", 0.5, 0, 0.5], ["S", "2m", 0.2321, 0, 0.6973], ["S", "2n", 0.2622, 0.5, 0.3059]], "relaxed_in": "r²SCAN+rVV10", "starting_structure": "a calculated one from the Alexandria database"}, "ground_state": {"method": "r²SCAN+rVV10", "program": "dft", "energy_above_hull_meV_per_atom": 78, "magnetic_order": "antiferromagnetic"}, "notes_on_the_results": {"notes": ["Every transition is moved up by 0.61 eV, which makes the least direct gap 1.48 eV, as in HSE06. The band gap in HSE06 is 1.21 eV, and without phonons nothing is absorbed between the two.", "The transition across r²SCAN+rVV10's least direct gap is forbidden or nearly so: its Kane energy 2|p|²/m is under 0.01 eV. The first transition at that point whose mean Kane energy is 1 eV or more lies 1.04 eV higher.", "The polarisations' onsets lie close together: their spread, from where one reaches 1 per μm to where all do, is 0.03 eV.", "Up to 8 eV, the mean ε₂, smoothed by 0.1 eV, has a peak of 15 at 4.3 eV.", "Light of 589 nm lies above the direct gap, so the index there is the real part of a complex one, which we haven't tested and which can change fast with the wavelength. The mean index rises by 0.1677 from 656 to 486 nm, for an Abbe number of 14.5, which doesn't count, since the crystal absorbs at or near those wavelengths.", "Sunlight (AM1.5G) offers 39.3 mA/cm² above the band gap of 1.21 eV, of which a film 500 nm thick on a mirror, with no reflection at its front, absorbs 26.7 by direct transitions. With only the radiative loss of a perfect absorber with that gap, a film's efficiency would be 22.3%."]}, "run_times": {"this_property": ["HSE06 single point with band energies, 2 runs (16 atoms, 18 k-points, bands at 11 k-points, spin-polarised): 11 to 19 min each on 16 vCPUs (Intel Xeon).", "PBEsol+U single point, 2 runs (16 atoms, 8 k-points, spin-polarised): 17 to 69 s each on 4 vCPUs (Intel Xeon).", "PBEsol+U search for the lowest filling of the orbitals (16 atoms, 8 k-points, spin-polarised, light settings): 2.5 min on 4 vCPUs (Intel Xeon).", "r²SCAN+rVV10 single point with independent-particle optics, 2 runs (16 atoms, 100 k-points, spin-polarised): 92 s (1 k-point for the optics, 49 empty bands) and 26 min (98 empty bands, k·p interpolation between the k-points) on 16 vCPUs (Intel Xeon).", "Together these used 16 vCPU-hours."]}}